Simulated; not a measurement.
{"formula": "K2RuBr4Cl2", "space_group": "C2/m", "property": "effective masses", "method": {"name": "r²SCAN+rVV10 without spin–orbit coupling or phonons, as the bare bands' conductivity masses, averaged over each edge's carriers at 300 K", "program": "The DFT code and BoltzTraP2 26.3.1"}, "notes": ["A carrier's mass is the harmonic mean over directions.", "The distance to the next band is the least at one k-point, among the states within 0.1 eV of the edge.", "The moments are held in their order, which a real crystal may have lost at 300 K. Another order, even of nearly the same energy, can halve or double a heavy mass.", "Values are capped at 50 mₑ. A heavier mass is only rough, and the interpolation's noise can make it far too light.", "The remaining notes are on the crystal's structure and ground state.", "Without a U, the gap in r²SCAN+rVV10 of a compound with moments on an open d shell can be several times too narrow.", "r²SCAN+rVV10 can choose the wrong magnetic order, or give one to a crystal that really has none."], "caution": "Some of these results are doubtful; see the notes after them.", "structure": {"cell": {"a": 11.782, "b": 7.32, "c": 7.449, "beta": 128.46}, "sites": [["K", "4i", 0.249, 0, 0.7232], ["Ru", "2a", 0, 0, 0], ["Br", "8j", 0.0272, 0.241, 0.79], ["Cl", "4i", 0.2466, 0, 0.2874]], "relaxed_in": "r²SCAN+rVV10", "starting_structure": "a calculated one from the Alexandria database"}, "values": {"electron_mass_mₑ": 8.9, "electron_masses_by_direction_mₑ": {"at 7° from the normal to the bc plane": 4.9, "at 7° from c": 14, "along b": 16}, "electron_density_of_states_mass_mₑ": 11, "effective_density_of_conduction_states_at_300_K_per_cm3": 9.4e+20, "distance_to_the_next_conduction_band_of_its_spin_eV": 0.0, "hole_mass_mₑ": 2.5, "hole_masses_by_direction_mₑ": {"along b": 1.6, "along c": 1.8, "normal to the bc plane": "over 50"}, "hole_density_of_states_mass_mₑ": 3.9, "effective_density_of_valence_states_at_300_K_per_cm3": 1.9e+20, "distance_to_the_next_valence_band_of_its_spin_eV": 0.5}, "ground_state": {"method": "r²SCAN+rVV10", "program": "dft", "energy_above_hull_meV_per_atom": 0, "magnetic_order": "antiferromagnetic"}, "notes_on_the_results": {"notes": ["Holes: 1.60 mₑ along b, 1.77 along c and 31000 normal to the bc plane, with a harmonic mean of 2.52. Their density-of-states mass, with all bands and valleys, is 3.86 mₑ. At the edge's own wavevector, the next band of its spin lies 0.52 eV lower. Among the states within 0.1 eV of the edge, that vertical distance falls to about 0.50 eV.", "The gap of these bands, 0.41 eV, is well under HSE06's, 1.74, so their edges may be other states than the real ones, or have other shapes.", "The magnetic cell is twice as large as the crystal's primitive cell. That folds the bands, so the next band can be the same one, brought from another wavevector.", "The remaining notes are on the crystal's structure and ground state.", "The ground state leaves out spin–orbit coupling, which is strong on Ru, and can change or remove the moments, and with them the order and any gap."], "on_the_method": {"known_error": "We have no test on magnets or on bands as narrow as its electrons', whose masses depend strongly on the functional, and whose real carriers often hop as small polarons."}}, "run_times": {"this_property": ["r²SCAN+rVV10 single point with band energies, 6 runs (18 atoms, 72 k-points, spin-polarised): from 13 s (bands at 33 k-points) to 2.2 min (bands at 320 k-points) on 16 vCPUs, summing to 5.0 min.", "BoltzTraP2, band interpolation and Boltzmann transport (18 atoms, 6 bands, 378 irreducible k-points): 4 s on 4 vCPUs (AMD EPYC).", "Together these used 80 vCPU-minutes."]}}